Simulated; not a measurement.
{"formula": "CuTaF6", "space_group": "R-3", "property": "electronic permittivity and Born charges", "method": {"name": "HSE06 perturbation theory, with the ions held, on the structure from r²SCAN", "program": "our DFT code", "known_error": "In our tests of HSE06 on 19 crystals without moments, the electronic permittivity was typically 2% from the measured one, and at worst 35% too low."}, "notes": ["The indices and the reflectance, at normal incidence, hold well below the gap and above the vibrations, and the polarisability is by Clausius and Mossotti's relation. A single permittivity is a mean over directions, and the single index and the reflectance follow from the mean electronic permittivity. The principal indices are listed lowest first, and the birefringence is their spread.", "Tensors have x along a and y in the plane of a and b, and a Born tensor is that of the atom at its site's listed position, with a row for each direction of the field.", "The structure's stability wasn't tested in HSE06.", "The values leave out spin–orbit coupling.", "The remaining notes are on the crystal's structure and ground state.", "r²SCAN puts Cu's and Ag's filled d levels too high, so such a compound's gap is typically 1 to 2 eV too narrow, and can close."], "caution": "Some of these results are doubtful; see the notes after them.", "structure": {"cell": {"a": 5.181, "c": 14.445}, "sites": [["Cu", "3a", 0, 0, 0], ["Ta", "3b", 0, 0, 0.5], ["F", "18f", 0.0219, 0.3772, 0.2438]], "relaxed_in": "r²SCAN", "starting_structure": "a calculated one from the Alexandria database"}, "values": {"electronic_permittivity": 2.66, "refractive_index": 1.63, "principal_refractive_indices": [1.617, 1.617, 1.659], "birefringence": 0.042, "reflectance_below_the_gap": 0.058, "electronic_polarisability_Å3_per_formula_unit": 9.52, "electronic_permittivity_tensor": [[2.61, 0, 0], [0, 2.61, 0], [0, 0, 2.75]], "born_charges_e": [{"site": "Cu", "mean": 1.28, "tensor": [[1.23, -0.15, 0], [0.15, 1.23, 0], [0, 0, 1.37]]}, {"site": "Ta", "mean": 5.64, "tensor": [[5.62, 0.27, 0], [-0.27, 5.62, 0], [0, 0, 5.69]]}, {"site": "F", "mean": -1.15, "tensor": [[-1.11, -0.5, 0.55], [-0.47, -1.17, 0.56], [0.54, 0.55, -1.18]]}]}, "ground_state": {"method": "r²SCAN", "program": "our DFT code", "energy_above_hull_meV_per_atom": 55, "magnetic_order": "none"}, "repeats": [{"of": "the electrons' response", "report": ["Electronic permittivity: no result. By our estimate, VASP's finite fields in HSE06 would take longer for this cell and gap than we allow."]}], "notes_on_the_results": {"notes": ["Where the gap without exact exchange is narrow or closed, as it is here, HSE06's electronic permittivity can be far off."]}, "run_times": {"this_property": ["Our DFT code, HSE06 single point (8 atoms, 81 k-points): 13 s on 16 vCPUs (Intel Xeon).", "Our DFT code, HSE06 DFPT permittivity and Born charges with their ground state (8 atoms, 81 k-points, further k-points of its own for the field's response): 43 s on 16 vCPUs (Intel Xeon).", "Together these used 15 vCPU-minutes."]}}